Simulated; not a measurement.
{"formula": "AgTi2Te4", "space_group": "P-1", "property": "band gap", "method": {"name": "HSE06, without phonons or spin–orbit coupling", "program": "dft", "known_error": "In our tests on 44 magnetic insulators of 3d metals, HSE06 missed the measured gap, mostly an edge of absorption, by 0.7 eV on average, and was usually too wide."}, "notes": ["Whether the gap is direct is judged in the zone of the magnetic cell, which is twice as large as the crystal's primitive cell and folds its bands.", "Spin–orbit coupling, which is left out, may narrow or close this gap.", "In our tests on 257 tellurides, it took 0.2 eV off the gap in the median, and up to 0.6.", "HSE06 can hold up moments and open a false gap in a compound that is really a metal, as many with one d electron or a mixed valence are.", "HSE06 with spin–orbit coupling isn't set up here for magnets.", "The remaining notes are on the crystal's structure and ground state.", "r²SCAN+rVV10 can give a metal moments that are too large, or that the real one lacks, and can choose the wrong order."], "caution": "The crystal's structure or ground state is in some doubt; see the notes after the results.", "values": {"band_gap_eV": 0.1, "gap_type": "indirect", "least_direct_gap_eV": 0.15, "band_gap_with_spin_orbit_eV": null, "sizes_of_the_largest_moments_within_atomic_spheres_μB": {"Ti": 0.56}}, "structure": {"cell": {"a": 3.911, "b": 6.883, "c": 7.724, "alpha": 115.5, "beta": 103.18, "gamma": 90.61}, "sites": [["Ag", "1a", 0, 0, 0], ["Ti", "2i", 0.2127, 0.2809, 0.4934], ["Te", "2i", 0.1461, 0.4679, 0.24], ["Te", "2i", 0.3662, 0.0318, 0.7202]], "relaxed_in": "r²SCAN+rVV10", "starting_structure": "a calculated one from the Alexandria database"}, "ground_state": {"method": "r²SCAN+rVV10", "program": "dft", "energy_above_hull_meV_per_atom": 47, "band_gap_eV": 0.0, "band_gap_with_spin_orbit_eV": 0.0, "magnetic_order": "antiferromagnetic", "kind_of_order_is_decided_in_this_method": false}, "notes_on_the_results": {"notes": ["The remaining notes are on the crystal's structure and ground state.", "The crystal's relaxation began in space group C2/m with 7 atoms in the primitive cell, and didn't keep that symmetry.", "The magnetic order is undecided, since the lowest states are too close to rank with confidence.", "The pattern of the opposed spins is in doubt, since the order that was lowest in rougher runs seems to lack a change of structure by which the ground state gained.", "Against the structure on which the magnetic orders were first compared, the lowest one's relaxation strains the crystal by up to 1.8% and shifts atoms by up to 0.13 Å."]}, "run_times": {"this_property": ["HSE06 single point with band energies, 8 runs (14 atoms, 4×4×4 k-mesh, spin-polarised): from 97 s to 2.6 min (both of those: bands at 8 k-points) on 32 vCPUs (AMD EPYC), summing to 16 min.", "PBEsol+U single point, 6 runs (14 atoms, 8 k-points, spin-polarised): 14 to 18 s each on 4 vCPUs (AMD EPYC), summing to 1.7 min.", "PBEsol+U search for the lowest filling of the orbitals (14 atoms, 8 k-points, spin-polarised, light settings): 2.1 min on 4 vCPUs (AMD EPYC).", "Together these used 8.6 vCPU-hours."]}}